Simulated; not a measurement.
{"formula": "Ta3Co", "space_group": "Pm-3n", "property": "orbital make-up of the electronic states", "method": {"name": "r²SCAN, with Löwdin's projections of the states", "program": "our DFT code", "known_error": "In our tests on 61 crystals, our DFT code and VASP agreed within 0.05 eV on a centre and 1 point on a share nine times in ten, but another choice of orbitals often changes a share by 10 to 60% of itself, and typically moves a centre by 0.1 eV, or by 0.3 for an early metal's d and 0.7 for a metal's p."}, "notes": ["Our DFT code projects the states on free atoms' orbitals, made orthogonal by Löwdin's method, and our own script averages over energy, so counts and shares are approximate.", "A shell's centre is the mean energy of the middle 80% of its filled states, over all its element's atoms, and its marks are the means around their 10% and 90% points. Its count includes its share of the bonds, so a formally empty shell has one too.", "Energies are from the Fermi level, and states are counted down to −12 eV, or −17 for Ta 5d. A shell may have gaps between its marks, so its centre is a mean and needn't be a level. Weight in a distant band can pull a mark far out, and the centre too.", "Densities of states are of both spins, and are converged to about 5%, except beside narrow peaks and in dips. Those at the Fermi level are averaged over about 0.1 eV, so beside a steep edge they take in its tail.", "The rest of the states lies in shells that aren't named, such as most elements' outer s, or in no orbital, as between the atoms. Most metals' empty p shells aren't projected on, so their neighbours' counts and shares take in part of that weight.", "These states are calculated without spin–orbit coupling, which would split Ta 5d.", "The remaining notes are on the crystal's structure and ground state.", "r²SCAN puts the magnetic metals Cr, Fe and Co too low in energy beside many of their compounds, so one that has been made can seem unstable, most of all where that element is among its competing phases.", "r²SCAN can give a metal moments that are too large, or that the real one lacks, and can choose the wrong order."], "caution": "The crystal's structure or ground state is in some doubt; see the notes after the results.", "values": {"filled_shells": {"Ta 5d": {"electrons_per_atom": 4.1, "centre_eV": -2.38, "lower_mark_eV": -4.5, "upper_mark_eV": -0.8}, "Co 3d": {"electrons_per_atom": 7.7, "centre_eV": -2.1, "lower_mark_eV": -3.5, "upper_mark_eV": -0.8}}, "states_at_the_fermi_level_per_eV_per_atom": 0.5, "mean_states_per_eV_per_atom_in_ranges_from_the_fermi_level": {"−1.5 to 0 eV": 1.03, "−0.3 to 0 eV": 0.48, "0 to 0.3 eV": 0.62, "0 to 1.5 eV": 0.95}, "shares_at_the_fermi_level_percent": {"Ta 5d": 62, "Co 3d": 28, "the rest": 9}, "states_at_the_fermi_level_per_eV_per_atom_of_its_element": {"Ta 5d": 0.41, "Co 3d": 0.56}}, "structure": {"cell": {"a": 5.057}, "sites": [["Ta", "6c", 0.25, 0, 0.5], ["Co", "2a", 0, 0, 0]], "relaxed_in": "r²SCAN", "starting_structure": "a calculated one from the Alexandria database"}, "ground_state": {"method": "r²SCAN", "program": "our DFT code", "energy_above_hull_meV_per_atom": 95, "magnetic_order": "antiferromagnetic"}, "notes_on_the_results": {"notes": ["Within 1.5 eV of the Fermi level the density of states, per eV and atom and averaged over about 0.1 eV, is highest (1.90) at the lower end of that range. Within 1.5 eV of the Fermi level it is lowest (0.45) at the upper end of that range.", "The remaining notes are on the crystal's structure and ground state.", "Learned potentials relaxed some other structures of this formula and put them higher, and DFT didn't calculate them, so one may still be lower.", "In its magnetic order, a distortion strains the crystal by up to 0.3%, which is averaged out in the structure that is given."]}, "run_times": {"this_property": ["Our DFT code, r²SCAN single point with density of states (16 atoms, 175 k-points, 1,053-point k-mesh for the density of states, spin-polarised): 53 s on 16 vCPUs (AMD EPYC)."]}}